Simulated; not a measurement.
{"formula": "PbTiO3", "space_group": "P4mm", "property": "a dopant's or impurity's charge states, levels and formation energy", "of": {"defect": "Na on Ti's site"}, "series": ["Guests on Ti's site in PbTiO3 (P4mm)", "Na on Ti's site in different crystals"], "results": {"r²SCAN": {"method": {"name": "r²SCAN supercell at one k-point, searched from several starting structures in PBEsol, corrected for its size, and set against HSE06's band edges, with the energies of the states that are stable or nearly so from a larger supercell of 115 atoms", "program": "VASP 6.6.1 for the supercells and the alignment of the band edges, and our DFT code for the host's permittivities, gap in HSE06 and competing phases, with our own scripts for the search, the relaxations and the size correction", "known_error": "As it's run here, against 16 measured levels of s and p elements on a site (12 in Si or Ge), this method was 0.09 eV off on average, or 7% of the gap (34% at worst), where guessing mid-gap is 31% off. That passed our mark. It gave no value for 2 more. The tests of the method as it's run here weren't blind: the calculation, and our rules for which values count, were refined after results on those cases had been seen, though nothing was fitted to them. Formation energies were checked only for 8 interstitial 3d metals in Si, and were 0.43 eV (16%) from measured ones on average, and mostly too low.", "formation_energies": "They are VASP's, all raised by 0.08 eV, which is our DFT code's difference from it on single points at a charge of −3, each with its own elements. That is because VASP's PAW files here are lighter."}, "values": {"host_band_gap_in_HSE06_eV": 3.06, "stable_charges": [-1, -3], "further_charges_may_be_stable": true, "transition_levels": [{"charges": "-1/-3", "above_valence_band_eV": 0.38, "below_conduction_band_eV": 2.68}], "formation_energy_with_fermi_level_at_valence_band_top_eV": {"-1": 3.8, "-3": 4.56}, "formation_energy_with_fermi_level_in_mid_gap_eV": -0.02, "growth_for_these_energies": {"favours_the_defect": "most", "chemical_potentials_from_elements_at_0_K_eV": {"Na": -2.36, "Ti": -8.05}, "in_equilibrium_with": ["O₂ gas at 1000 K and 1 bar", "solid PbO from the Materials Project", "solid Na₈Ti₅O₁₄ from the Materials Project"]}}, "bader_charges": {"method": "Bader's partition of r²SCAN's density in our DFT code, on VASP's structures and spins, in units of e. They are usually much smaller than formal charges.", "by_the_cell's_charge": {"−1": {"guest": 0.87, "atom_that_it_replaces": 2.28, "nearest_neighbours": [{"element": "O", "count": 5, "mean_charge": -1.21, "in_the_perfect_crystal": -1.25}]}, "−3": {"guest": 0.86, "atom_that_it_replaces": 2.28, "nearest_neighbours": [{"element": "O", "count": 5, "mean_charge": -1.27, "in_the_perfect_crystal": -1.25}]}}}, "second_code": {"method": "Our DFT code repeated the stable states in r²SCAN as single points on VASP's structures and spins, with its own PAW files and its own energies of the elements. It then searched each for a lower electronic state, with the spin free and the atoms held. The structures, the band edges, any change in a larger supercell and any hydrogen-like estimate are taken from the first calculation, so those aren't checked.", "levels_above_valence_band": {"(−1/−3)": {"VASP_eV": 0.38, "dft_eV": 0.38, "difference_as_percent_of_the_gap": 0.1}}, "formation_energy_from_the_elements_in_mid_gap": {"VASP_eV": 5.59, "dft_eV": 5.67, "difference_as_percent": 1.5}, "search_by_charge": {"−1": "It found no state more than 0.05 eV lower.", "−3": "It found no state more than 0.05 eV lower."}}}, "HSE06": {"method": {"name": "HSE06 supercell at one k-point, with the atoms relaxed from where r²SCAN left them after a search in PBEsol, and also from where the other hybrid did, and corrected for its size, with r²SCAN's changes of energy in a larger supercell of 115 atoms", "program": "Our DFT code, after the semilocal runs in VASP 6.6.1, with our own scripts for the search, the relaxations and the size correction", "known_error": "As it's run here, against 18 measured levels of s and p elements on a site (13 in Si or Ge), this method was 0.08 eV off on average, or 9% of the gap (36% at worst), and mostly too high, where guessing mid-gap is 32% off. That passed our mark. The tests of the method as it's run here weren't blind: the calculation, and our rules for which values count, were refined after results on those cases had been seen, though nothing was fitted to them."}, "values": {"host_band_gap_eV": 3.12, "stable_charges": null, "transition_levels": [{"charges": "0/-1", "above_valence_band_eV": null, "below_conduction_band_eV": null}, {"charges": "-1/-3", "above_valence_band_eV": 0.38, "below_conduction_band_eV": 2.74}]}}, "DD-RSH-CAM": {"method": {"name": "DD-RSH-CAM supercell at one k-point, with the atoms relaxed from where r²SCAN left them after a search in PBEsol, and also from where the other hybrid did, and corrected for its size, with r²SCAN's changes of energy in a larger supercell of 115 atoms", "program": "Our DFT code, after the semilocal runs in VASP 6.6.1, with our own scripts for the search, the relaxations and the size correction", "known_error": "As it's run here, against 16 measured levels of s and p elements on a site (13 in Si or Ge), this method was 0.10 eV off on average, or 10% of the gap (42% at worst), and mostly too high, where guessing mid-gap is 31% off. That passed our mark. It gave no value for 2 more. The tests of the method as it's run here weren't blind: the calculation, and our rules for which values count, were refined after results on those cases had been seen, though nothing was fitted to them."}, "values": {"host_band_gap_eV": 3.86, "stable_charges": null, "transition_levels": [{"charges": "0/-1", "above_valence_band_eV": null, "below_conduction_band_eV": null}, {"charges": "-1/-2", "above_valence_band_eV": 0.58, "below_conduction_band_eV": 3.28}, {"charges": "-2/-3", "above_valence_band_eV": 0.73, "below_conduction_band_eV": 3.13}], "capture_of_a_carrier": {"charge_before": -2, "captures": "electron", "zero_phonon_line_eV": 3.13, "relaxation_energy_eV": 1.09, "mean_phonon_energy_meV": 47, "huang_rhys_factor": 23.1, "classical_barrier_to_nonradiative_capture_eV": 0.96, "emission_peak_if_radiative_eV": 2.04, "emission_width_at_300_K_eV": 0.63}}}}, "formation_energy_from_the_elements_in_mid_gap": {"about": "The guest comes from its element at 0 K, and any atom that it replaces returns to its own, so no compound limits their chemical potentials. The Fermi level is in the middle of HSE06's gap, and each method has its own lowest charge there. The elements have r²SCAN's structures and magnetic orders in each method, but for weak moments and moves worth under 0.05 eV, and any change that r²SCAN found in a larger supercell is added in each. Unless it's noted otherwise, the r²SCAN and rev-vdW-DF2 values are VASP's, shifted by our DFT code's difference from it on single points in r²SCAN. The HSE06 value comes from the same code and supercells as its levels, with no dispersion forces. The rev-vdW-DF2 value comes from single points in VASP on r²SCAN's structures and spins, at each charge within 0.5 eV of the lowest in r²SCAN. HSE06's and rev-vdW-DF2's formation energies haven't been checked against measurements. HSE06's value rests on elemental Ti, and a hybrid is poorly suited to a metal with partly filled d bands.", "r²SCAN": {"program": "VASP, shifted towards our DFT code", "charge": -3, "energy_eV": 5.67}, "HSE06": {"program": "our DFT code", "charge": -3, "energy_eV": 5.89, "by_charge_with_fermi_level_at_valence_band_top_eV": {"−1": 9.81, "−3": 10.57}}, "rev-vdW-DF2": {"program": "VASP, shifted towards our DFT code", "charge": -3, "energy_eV": 5.35}, "agreement": {"on_the_sign": "they agree", "spread_eV": 0.54, "spread_as_percent_of_the_mean_size": 10}}, "explaining_quantities": {"about": "These are for the first supercell, and the charges that came out stable, except those whose energy is only an estimate. Each functional relaxes from the last one's structure, and stops once it's predicted to gain under 8 meV more (16 in r²SCAN, after its first step), so distances may be a few hundredths of an Å off its own minimum, or still the last one's. One k-point can split bonds that should be equal, by as much as 6% for a soft centre in a narrow gap, and so a splitting of that size doesn't show a real distortion. A guest's move off its site may be false too. Orbitals are Kohn–Sham ones at the supercell's one k-point, which misses the band edges, and count from that functional's own valence-band top with no correction for the cell's charge, so they aren't transition levels. The nearest atoms needn't all be bonded.", "host_band_edges_on_r²SCAN's_structure_with_the_mean_potentials_aligned": {"r²SCAN": {"valence_band_top_eV": 0.0, "conduction_band_bottom_eV": 2.14}, "HSE06": {"valence_band_top_eV": -0.37, "conduction_band_bottom_eV": 2.69}}, "host_static_permittivity_in_r²SCAN_principal_values": [16.8, 52.2, 52.2], "r²SCAN": {"moments_and_shares": "within VASP's atomic spheres", "nearest_atoms_of_the_replaced_atom_Å": {"O": [1.76, 1.97, 1.97, 1.97, 1.97]}, "by_charge": {"-1": {"nearest_atoms_Å": {"O": [2.19, 2.22, 2.22, 2.25]}, "guest_off_its_site_Å": 0.11, "largest_move_of_a_host_atom_Å": 0.79, "the_cell's_moment_μB": 0, "highest_filled_orbital": {"eV": -0.56, "percent_on_the_guest": 0}, "lowest_empty_orbital": {"eV": 0.87, "percent_on_the_guest": 0}}, "-3": {"nearest_atoms_Å": {"O": [2.19, 2.19, 2.19, 2.2, 2.2]}, "guest_off_its_site_Å": 0.14, "largest_move_of_a_host_atom_Å": 0.57, "the_cell's_moment_μB": 0, "highest_filled_orbital": {"eV": -0.47, "percent_on_the_guest": 0}, "lowest_empty_orbital": {"eV": 2.28, "percent_on_the_guest": 0}}}}, "HSE06": {"moments_and_shares": "Hirshfeld's and Voronoi's, in our DFT code", "nearest_atoms_of_the_replaced_atom_Å": {"O": [1.72, 1.98, 1.98, 1.98, 1.98]}, "by_charge": {"-1": {"is_settled": false, "nearest_atoms_Å": {"O": [2.22, 2.23, 2.24, 2.28]}, "guest_off_its_site_Å": 0.1, "largest_move_of_a_host_atom_Å": 0.85, "the_cell's_moment_μB": 0, "highest_filled_orbital": {"eV": -0.61, "percent_on_the_guest": 0}, "lowest_empty_orbital": {"eV": 1.8, "percent_on_the_guest": 1}}, "-3": {"is_settled": false, "nearest_atoms_Å": {"O": [2.19, 2.22, 2.22, 2.22, 2.23]}, "guest_off_its_site_Å": 0.15, "largest_move_of_a_host_atom_Å": 0.62, "the_cell's_moment_μB": 0, "highest_filled_orbital": {"eV": -0.52, "percent_on_the_guest": 0}, "lowest_empty_orbital": {"eV": 3.26, "percent_on_the_guest": 0}}}}, "DD-RSH-CAM": {"moments_and_shares": "Hirshfeld's and Voronoi's, in our DFT code", "nearest_atoms_of_the_replaced_atom_Å": {"O": [1.71, 1.98, 1.98, 1.98, 1.98]}, "by_charge": {"-1": {"is_settled": false, "nearest_atoms_Å": {"O": [2.22, 2.24, 2.24, 2.3]}, "guest_off_its_site_Å": 0.11, "largest_move_of_a_host_atom_Å": 0.9, "the_cell's_moment_μB": 0, "highest_filled_orbital": {"eV": -0.6, "percent_on_the_guest": 0}, "lowest_empty_orbital": {"eV": 2.47, "percent_on_the_guest": 1}}, "-2": {"is_settled": false, "nearest_atoms_Å": {"O": [2.2, 2.22, 2.22]}, "guest_off_its_site_Å": 0.07, "largest_move_of_a_host_atom_Å": 0.56, "the_cell's_moment_μB": 1, "moment_on_the_guest_μB": 0.0, "highest_filled_orbital": {"eV": -0.52, "percent_on_the_guest": 0}, "lowest_empty_orbital": {"eV": 2.05, "percent_on_the_guest": 1}}, "-3": {"is_settled": false, "nearest_atoms_Å": {"O": [2.19, 2.23, 2.23, 2.23, 2.24]}, "guest_off_its_site_Å": 0.15, "largest_move_of_a_host_atom_Å": 0.63, "the_cell's_moment_μB": 0, "highest_filled_orbital": {"eV": -0.51, "percent_on_the_guest": 0}, "lowest_empty_orbital": {"eV": 3.98, "percent_on_the_guest": 0}}}}}, "structure": {"host": {"relaxed_in": "r²SCAN", "relaxed_by": "our DFT code", "cell": {"a": 3.842, "c": 4.483}, "sites": [["Pb", "1a", 0, 0, 0], ["Ti", "1b", 0.5, 0.5, 0.4515], ["O", "1b", 0.5, 0.5, 0.8398], ["O", "2c", 0.5, 0, 0.3487]], "starting_structure": "a measured one from the Crystallography Open Database"}, "defect_in_r²SCAN": {"supercell_vectors_Å": [[7.685, -3.842, 4.483], [3.842, 7.685, -4.483], [-3.842, 7.685, 4.483]], "the_16_nearest_atoms_from_the_guest_by_charge_Å": {"-1": [["O", -0.01, -2.03, -0.84], ["O", 0.03, 2.1, -0.68], ["O", 2.08, 0.03, -0.78], ["O", 0.43, -0.43, 2.14], ["O", -2.15, 0.05, -0.65], ["O", 0.05, 0.12, -2.92], ["Pb", 1.8, 1.88, -2.12], ["Pb", -1.93, -1.83, -2.09], ["Pb", -1.87, 1.89, -2.09], ["Pb", 1.86, -1.79, -2.24], ["Pb", -1.78, -1.9, 2.34], ["Pb", 1.83, 1.82, 2.41], ["Pb", -1.92, 1.97, 2.31], ["Pb", 1.86, -1.94, 2.56], ["Ti", 0.04, -3.74, -0.21], ["Ti", 3.76, -0.03, -0.08]], "-3": [["O", 2.09, 0.0, -0.65], ["O", 0.01, -0.01, 2.19], ["O", -2.09, -0.01, -0.68], ["O", -0.01, -2.09, -0.67], ["O", 0.0, 2.1, -0.66], ["O", 0.01, 0.01, -2.93], ["Pb", 1.85, -1.86, -2.09], ["Pb", -1.86, 1.86, -2.09], ["Pb", 1.86, 1.87, -2.09], ["Pb", -1.87, -1.87, -2.11], ["Pb", 1.83, 1.82, 2.31], ["Pb", -1.82, -1.84, 2.3], ["Pb", -1.83, 1.84, 2.3], ["Pb", 1.84, -1.85, 2.31], ["Ti", 3.86, 0.0, -0.12], ["Ti", -3.86, 0.01, -0.15]]}}}, "notes": {"on all the methods": ["Charges from −1 to −3 were calculated, in a supercell of 60 atoms whose images lie 9.7 Å apart. There, at one mean-value k-point, away from Γ, VASP relaxed 27 defect structures with PBEsol, and then, with r²SCAN, the best at each charge that the defect held. A relaxation stops, often at its first step in the second functional, once it is predicted to gain under 4 meV more in the first or 8 meV in the second (16 after its first step), and that gain is counted. One that runs out of steps may have up to 50 meV left. The size correction (after Kumagai and Oba) uses a static permittivity of 17 to 52 by axis. Of the structures in PBEsol, 16 began from random distortions, at charges of −1 and −3. Where PBEsol left other forms near the best there, the lowest few were relaxed in r²SCAN too. That stage found no clearly lower state that is counted.", "This Na has no valence electron left to give once the defect's charge is −3, so at −1 the further holes are on the host's atoms.", "Only the nearest neighbours are listed, so longer bonds may be left out.", "Every value leaves out spin–orbit coupling, which in r²SCAN narrows the host's gap by 0.02 eV (1%).", "The host was relaxed with its symmetry kept. On a coarser k-mesh that both codes took, VASP's gap with the supercell's PAW files differs from our DFT code's in HSE06 by −0.065 eV (−2.1%), and in DD-RSH-CAM by −0.062 eV (−1.7%). The conduction-band bottom is set by our DFT code's gap, so depths below it from VASP's cells would change by as much against VASP's own.", "DD-RSH-CAM's share of exact exchange comes from the electronic permittivity in r²SCAN, and wasn't made self-consistent. Fitted to the screening in the random-phase approximation on r²SCAN's bands, its inverse range is 1.40 Å⁻¹.", "The search can still miss a lower structure. In 91 settled defects of a random sample, twelve further random starting structures at each charge that they held lowered the least energy at some Fermi level by over 0.1 eV in 11, in r²SCAN's first supercell. The median of those falls was 0.4 eV (17% of the gap), and the largest 1.9 eV. Counting unstable charges too, 27 of 424 states fell by over 0.1 eV. This record's values include no such further random structures.", "To scale any error here, 0.1 eV is 3.3% of this crystal's gap in HSE06. The tests and other runs of ours that the methods' notes cite mostly used earlier builds of the programs."], "on r²SCAN": ["Aligned by the mean electrostatic potential, HSE06's valence-band top lies 0.37 eV below r²SCAN's, and its conduction-band bottom 0.55 eV above r²SCAN's, whose gap is 2.14 eV with the supercell's settings. Unless it is said below, a deep level stays put while those edges move, so its depth changes by that edge's shift.", "With r²SCAN, VASP also relaxed the states that are stable or nearly so in a larger supercell, of 115 atoms whose images lie 12.2 Å apart, and corrected them likewise. That changed their energies by +0.07 eV at −1, −0.07 eV at −2, +0.04 eV at −2 with the hole trapped and +0.08 eV at −3. The results include those changes, while the structures and the relaxation that follows a capture are the first cell's. Any other charge takes the change of the nearest one that was repeated without a trapped carrier. Counting from the valence-band top, the first cell alone gave (0/−1) not settled; (−1/−3) at 0.37 eV.", "The level (−1/−3) takes more than one electron at once, but there the charge −2 lies 0.05 eV higher with its hole self-trapped (and its self-interaction taken out), so near that a negative U isn't shown. It isn't known whether the defect can turn positive.", "At a charge of −3, it has 5 O at 2.19 Å, where Ti had 5 O at 1.74 to 1.98 Å. At a charge of −1, it has 5 O at 2.19 to 2.25 Å, where Ti had 5 O at 1.74 to 1.98 Å, and one O atom has moved 0.8 Å away from the defect's site.", "The following capture's numbers are only for information, and aren't settled, since one of its two states is never stable. At a charge of −2 the defect can capture an electron from the conduction-band bottom, which frees 2.73 eV. The atoms then move, by 3.9 amu^½ Å in mass-weighted distance, and give 0.90 eV to phonons, so the emission peaks at 1.83 eV. Of that relaxation, 0.38 eV is the correction for the cell's size, mostly for the ions' polarisation beyond it. The motion and its forces are only those within the cell. By the forces that set off that motion, the phonons' mean energy is 47 meV, and so the Huang–Rhys factor is 19. That makes the band 0.48 eV wide at half its height in the cold, and 0.57 eV at 300 K. The two states' parabolas cross 0.93 eV up, which is the classical barrier to capture without light. Any error in HSE06's gap passes into these energies. This capture is at the level (−2/−3), 0.33 eV above the valence-band top and 2.73 eV below the conduction-band bottom. That isn't among the levels above, since the state at a charge of −2 misses being stable by 0.05 eV where it comes nearest. In that state the hole traps itself. 39% of its orbital is on one O, with 23% on one Pb nearby. The O's bond to Ti, of 2.09 Å, lengthens by 0.15 Å, its bond to Na, of 2.19 Å, hardly changes, and its 4 bonds to Pb, of 2.58 to 2.61 Å, change by between −0.27 and +0.42 Å. The O moves 0.31 Å relative to those neighbours.", "These further numbers aren't settled. With a calculated band mass of 0.55 free-electron masses, a hydrogen-like model would bind the hole at a charge of 0 by under 0.01 eV.", "No charge more positive than −1 was calculated. The defect may rearrange again to take more carriers, so which of those are stable isn't known.", "These numbers aren't settled, and are only for information. With the Fermi level at the valence-band top, the formation energy came out at 3.80 eV or less at a charge of 0. A bound isn't a run's energy, but that of the next charge with a weakly bound carrier added.", "With the Fermi level at the valence-band top, the formation energy is 4.23 eV at a charge of −2. By these runs that charge is never stable.", "O₂ is taken as no richer than at 1000 K and 1 bar, and all else is at 0 K. With the Fermi level less than 1.54 eV below the conduction-band bottom its energy is below zero, so it would form until it had pushed the Fermi level back.", "In such a compound of Pb and Ti, HSE06's gap may be too wide as well as too narrow, and the levels' depths err with it. The edges' error also passes into the formation energies of charged states, and of those with a shallow or localised carrier.", "The chemical potentials rest on energies at 0 K in r²SCAN, by our DFT code, of the elements, the host and any competing phases, each relaxed within its symmetry and searched for lower magnetic states in small cells. Those phases were picked from lists of known and predicted crystals by earlier calculations and learned potentials' estimates, so one may have been missed. Unmeasured cells that seem to be only the host with a little of the guest weren't counted.", "Between the charges −1 and −3 this Na's Bader charge changes by only 0.01 e, so the carriers that make that difference probably lie mostly on the host's atoms."], "on HSE06": ["Our DFT code then relaxed the perfect cell and five of the defect's structures in HSE06, on the same lattice. The perfect cell's atoms moved by up to 0.04 Å, which gained 0.22 eV, and the defect's structures were given the same moves beforehand. The valence-band top and the gap of 3.12 eV are HSE06's by our DFT code for the crystal's own cell, whose atoms were relaxed likewise, but on a k-mesh and with its symmetry kept. That widened the gap by 0.06 eV.", "The study in r²SCAN has these doubts. No charge more positive than −1 was calculated. The defect may rearrange again to take more carriers, so which of those are stable isn't known. The hybrid started only from its structures and what those became in the other hybrid, so a level beside a charge of 0 isn't settled here either.", "At each structure's end our DFT code searched for a lower electronic state, with the net spin free. The atoms were held in that search, so it can miss a state that is lower only once they have moved. For the states that count it found none more than 0.03 eV lower.", "At a charge of −2 the defect was also relaxed from the structure and spin that it has in DD-RSH-CAM, which gave no clearly lower state that it holds tightly.", "With r²SCAN, VASP also relaxed the states that are stable or nearly so in a larger supercell, of 115 atoms whose images lie 12.2 Å apart, and corrected them likewise. That changed their energies by +0.07 eV at −1, +0.04 eV at −2 and +0.08 eV at −3. HSE06 wasn't run in that cell, and its energies at those charges are given the same changes. Any other charge takes the change of the nearest one that was repeated without a trapped carrier. Where its own hole is spread and not trapped, that state takes the change of the one without it.", "As the Fermi level rises through the gap, the defect's charge seems to go from 0 to −1, then −3. (0/−1) isn't settled: at a charge of 0, its hole might trap itself in so polar a crystal, and no distortion that would trap it was calculated. (−1/−3) lies 0.38 eV above the valence-band top and 2.74 eV below the conduction-band bottom. It takes more than one electron at once (negative U), and there the charge −2 lies 0.14 eV higher. It isn't known whether the defect can turn positive.", "Counting from the valence-band top, the study from r²SCAN's energies, in HSE06's gap of 3.06 eV on r²SCAN's structure, has (0/−1) not settled; (−1/−3) at 0.38 eV. Not all of that study's levels are settled.", "At a charge of −3, it has 5 O at 2.19 to 2.23 Å, where Ti had 5 O at 1.70 to 1.98 Å.", "The defect's own relaxation in HSE06 gained 0.08 eV at −1, 0.03 eV at −2 and 0.03 eV at −3.", "The following capture's numbers are only for information, and aren't settled, since one of its two states isn't counted as stable. At a charge of −1 the defect can capture an electron from the conduction-band bottom, which frees 2.59 eV. The atoms then move, by 5.3 amu^½ Å in mass-weighted distance, and give 1.41 eV to phonons, so the emission peaks at 1.18 eV. Of that relaxation, 0.28 eV is the correction for the cell's size, mostly for the ions' polarisation beyond it. The motion and its forces are only those within the cell. By the forces that set off that motion, the phonons' mean energy is 52 meV, and so the Huang–Rhys factor is 27. That makes the band 0.64 eV wide at half its height in the cold, and 0.73 eV at 300 K. The two states' parabolas cross 0.24 eV up, which is the classical barrier to capture without light. Any error in HSE06's gap passes into these energies. This capture is at the level (−1/−2), 0.52 eV above the valence-band top and 2.59 eV below the conduction-band bottom. That isn't among the levels above, since the state at a charge of −2 misses being stable by 0.14 eV where it comes nearest. In that state, with one unpaired electron and 52% of the atoms' spin on one O, it has 5 O at 2.19 to 2.23 Å, where Ti had 5 O at 1.70 to 1.98 Å.", "In such a compound of Pb and Ti, HSE06's gap may be too wide as well as too narrow, and the levels' depths err with it."], "on DD-RSH-CAM": ["Our DFT code then relaxed the perfect cell and five of the defect's structures in DD-RSH-CAM, on the same lattice. The perfect cell's atoms moved by up to 0.05 Å, which gained 0.43 eV, and the defect's structures were given the same moves beforehand. The valence-band top and the gap of 3.86 eV are DD-RSH-CAM's by our DFT code for the crystal's own cell, whose atoms were relaxed likewise, but on a k-mesh and with its symmetry kept. That widened the gap by 0.10 eV. DD-RSH-CAM's share of exact exchange falls from 100% at short range to 17% at long range, which is the inverse of the crystal's electronic permittivity, and is half way between at 0.3 Å. Where a band edge is made of d levels whose shell isn't full, DD-RSH-CAM's gap can be far too wide: by 1 to 3 eV in the monoxides from MnO to NiO (Liu et al., 2020, J. Phys.: Condens. Matter 32, 015502). In our tests it is 0.7 eV too wide in TiO₂, whose shell is empty, and in LiCoO₂, whose cobalt has no moment, it is 6.5 eV where HSE06 gives 4.2.", "The study in r²SCAN has these doubts. No charge more positive than −1 was calculated. The defect may rearrange again to take more carriers, so which of those are stable isn't known. The hybrid started only from its structures and what those became in the other hybrid, so a level beside a charge of 0 isn't settled here either.", "At each structure's end our DFT code searched for a lower electronic state, with the net spin free. The atoms were held in that search, so it can miss a state that is lower only once they have moved. For the states that count it found none more than 0.03 eV lower.", "At a charge of −2 the defect was also relaxed from the structure and spin that it has in HSE06, which gave no clearly lower state that it holds tightly.", "With r²SCAN, VASP also relaxed the states that are stable or nearly so in a larger supercell, of 115 atoms whose images lie 12.2 Å apart, and corrected them likewise. That changed their energies by +0.07 eV at −1, +0.04 eV at −2 and +0.08 eV at −3. DD-RSH-CAM wasn't run in that cell, and its energies at those charges are given the same changes. Any other charge takes the change of the nearest one that was repeated without a trapped carrier. Where its own hole is spread and not trapped, that state takes the change of the one without it.", "As the Fermi level rises through the gap, the defect's charge seems to go from 0 to −1, then −2, then −3. (0/−1) isn't settled: at a charge of 0, its hole might trap itself in so polar a crystal, and no distortion that would trap it was calculated. (−1/−2) lies 0.58 eV above the valence-band top and 3.28 eV below the conduction-band bottom. (−2/−3) lies 0.73 eV above the valence-band top and 3.13 eV below the conduction-band bottom. It isn't known whether the defect can turn positive.", "Counting from the valence-band top, the study from r²SCAN's energies, in HSE06's gap of 3.1 eV, has (0/−1) not settled; (−1/−3) at 0.38 eV. That puts (−1/−3) 2.68 eV below HSE06's conduction-band bottom. Not all of that study's levels are settled.", "At a charge of −3, it has 5 O at 2.19 to 2.24 Å, where Ti had 5 O at 1.69 to 1.98 Å.", "The defect's own relaxation in DD-RSH-CAM gained 0.15 eV at −1, 0.13 eV at −2 and 0.08 eV at −3.", "At a charge of −2 the defect can capture an electron from the conduction-band bottom, which frees 3.13 eV. The atoms then move, by 4.2 amu^½ Å in mass-weighted distance, and give 1.09 eV to phonons, so the emission peaks at 2.04 eV. Of that relaxation, 0.41 eV is the correction for the cell's size, mostly for the ions' polarisation beyond it. The motion and its forces are only those within the cell. By the forces that set off that motion, the phonons' mean energy is 47 meV, and so the Huang–Rhys factor is 23. That makes the band 0.53 eV wide at half its height in the cold, and 0.63 eV at 300 K. The two states' parabolas cross 0.96 eV up, which is the classical barrier to capture without light. Any error in DD-RSH-CAM's gap passes into these energies. Stiff modes rule the phonons' mean energy, so the Huang–Rhys factor is a lower bound. This hybrid's light, as it's calculated here, wasn't checked against measurement.", "The charge −2 is stable by only 0.08 eV, which is within this method's error, so it may not be stable at all.", "The search can miss holes that are trapped on separate anions, and the hybrid was given a further start for them only where its notes say so, on one choice of atoms. So a state with several holes may lie lower than any here, by some tenths of an eV or more, which would move or add levels on the valence band's side."]}, "run_times": ["HSE06 single point, with a search for lower states, in our DFT code, 2 runs (60 atoms): 451 to 665 s each on 8 vCPUs (Intel Xeon).", "HSE06 relaxation, with a search for lower states, in our DFT code, 6 runs (60 atoms): 306 to 678 s each on 8 vCPUs (AMD EPYC, Intel Xeon).", "HSE06 band edges of the host in our DFT code (5 atoms): 8 s on 16 vCPUs (AMD EPYC).", "HSE06 relaxation of the host's own cell in our DFT code (5 atoms): 46 s on 8 vCPUs (Intel Xeon).", "HSE06 band edges of the host in our DFT code (5 atoms): 23 s on 8 vCPUs (Intel Xeon).", "DD-RSH-CAM single point, with a search for lower states, in our DFT code, 2 runs (60 atoms): 185 to 396 s each on 8 vCPUs (AMD EPYC, Intel Xeon).", "DD-RSH-CAM relaxation, with a search for lower states, in our DFT code, 6 runs (60 atoms): 291 to 4,687 s each on 8 vCPUs (AMD EPYC, Intel Xeon).", "DD-RSH-CAM band edges of the host in our DFT code (5 atoms): 13 s on 16 vCPUs (AMD EPYC).", "DD-RSH-CAM relaxation of the host's own cell in our DFT code (5 atoms): 74 s on 8 vCPUs (Intel Xeon).", "DD-RSH-CAM band edges of the host in our DFT code (5 atoms): 29 s on 8 vCPUs (AMD EPYC).", "HSE06 single point of a reference in our DFT code, 2 runs (1 to 2 atoms): 18 to 37 s each on 8 vCPUs (AMD EPYC).", "r²SCAN single point, with a search for lower states, in our DFT code, 3 runs (60 atoms): 62 to 114 s each on 8 vCPUs (Intel Xeon).", "r²SCAN single point of a reference in our DFT code, 2 runs (1 to 2 atoms): 4 to 6 s each on 8 vCPUs (AMD EPYC)."]}